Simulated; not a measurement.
{"formula": "ScRuZn", "space_group": "Imma", "property": "Bader charges", "method": {"name": "r²SCAN, with Bader's analysis of the density", "program": "our DFT code", "known_error": "In our tests on over 100 crystals, our DFT code's and VASP's mean charges of an element differed by 0.01 e in the median, and by about 0.3 e at most, in perchlorates, where our DFT code's match a calculation with all the electrons."}, "notes": ["A Bader charge is not an oxidation state: in a salt it's usually smaller, and in an alloy it also counts how the atoms share the space.", "Our own script averages the atoms' charges, and gives any maximum of the density on a bond between two like atoms of a non-metal or metalloid to those atoms.", "Electrons between the atoms, as in an electride, count as an atom's unless the density has a maximum there."], "caution": "The crystal's structure or ground state is in some doubt; see the notes after the results.", "structure": {"cell": {"a": 4.996, "b": 5.286, "c": 7.323}, "sites": [["Sc", "4e", 0, 0.25, 0.6312], ["Ru", "4a", 0, 0, 0], ["Zn", "4c", 0.25, 0.25, 0.25]], "relaxed_in": "r²SCAN", "starting_structure": "a calculated one from the Alexandria database"}, "values": {"mean_charges_e": {"Sc": 1.52, "Ru": -1.22, "Zn": -0.3}, "mean_basin_volumes_Å3": {"Sc": 11.5, "Ru": 21.8, "Zn": 15.1}}, "ground_state": {"method": "r²SCAN", "program": "our DFT code", "energy_above_hull_meV_per_atom": 51, "magnetic_order": "ferromagnetic", "kind_of_order_is_decided_in_this_method": false}, "notes_on_the_results": {"notes": ["The remaining notes are on the crystal's structure and ground state.", "The magnetic order is undecided, since the lowest states are too close to rank with confidence. DFT often gives a metal weak moments that the real one lacks, so this one's may not be real.", "The ground state leaves out spin–orbit coupling, which is strong on Ru, and can change or remove the moments, and with them the order and any gap."]}, "run_times": {"this_property": ["Our DFT code, r²SCAN single point with Bader charges (6 atoms, 10×10×10 k-mesh, spin-polarised): 21 s on 16 vCPUs (AMD EPYC)."]}}